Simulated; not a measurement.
{"formula": "PbO2", "space_group": "P4_2/mnm", "property": "Seebeck coefficient against doping and temperature", "of": {"carriers": "electrons"}, "method": {"name": "Boltzmann equation at a constant relaxation time, on r²SCAN's bands with spin–orbit coupling", "program": "The DFT code and BoltzTraP2 26.3.1", "known_error": "In our tests on six undoped semimetals at 300 K, it had the wrong sign in four, and missed the measured coefficients by 9 to 177 μV/K. In our tests on 18 doped crystals with gaps under 1 eV in r²SCAN, it missed 76 measured coefficients by 24 μV/K in the median, and nine in ten by under 100."}, "notes": ["BoltzTraP2 interpolated the bands from 411 k-points that symmetry leaves distinct, and misses further points near the edges by about 1 meV.", "Each mass is that of one parabolic band with as many electrons and the same conductivity or Seebeck coefficient. Those are of the electrons alone, and count the undoped crystal's own among them.", "The values without an axis are for grains of all orientations side by side.", "While one sign of carrier conducts, the coefficient depends on how the relaxation time changes with energy, and not on its length. The second set of values has scattering in proportion to the density of states, which in doped crystals missed measurements by more, nearly always falling short, and sometimes had the wrong sign. Among undoped semimetals it had the measured sign in CoSi, NbP, NbAs and TaAs, but on r²SCAN's bands not in Fe₂VAl.", "Doping only moves the Fermi level in the static crystal's bands, which is crude at 10²¹ per cm³. Phonon drag and polarons are left out, and whether the crystal can be so doped or so heated isn't calculated."], "caution": "Some of these results are doubtful; see the notes after them.", "structure": {"cell": {"a": 4.985, "c": 3.405}, "sites": [["Pb", "2a", 0, 0, 0], ["O", "4f", 0.3073, 0.3073, 0]], "relaxed_in": "r²SCAN", "starting_structure": "a measured one from the Crystallography Open Database"}, "values": {"net_doping_per_cm3": [1e+18, 1e+19, 1e+20, 1e+21], "seebeck_coefficient_microvolt_per_K": {"300 K": [-25, -29, -49, null], "600 K": [-21, -23, -36, null], "900 K": [-20, -21, -32, null]}, "seebeck_coefficient_with_scattering_by_density_of_states_microvolt_per_K": {"300 K": [-165, -161, -91, null], "600 K": [-97, -94, -62, null], "900 K": [-66, -65, -50, null]}, "seebeck_coefficient_by_axis_microvolt_per_K": {"a": {"300 K": [-27, -31, -48, null], "600 K": [-13, -16, -33, null], "900 K": [-10, -12, -27, null]}, "c": {"300 K": [-23, -27, -49, null], "600 K": [-33, -35, -41, null], "900 K": [-35, -36, -41, null]}}, "conductivity_over_relaxation_time_1e18_per_ohm_m_s": {"300 K": [9.4, 9.5, 13, null], "600 K": [16, 16, 18, null], "900 K": [21, 21, 23, null]}, "conductivity_over_relaxation_time_by_axis_1e18_per_ohm_m_s": {"a": {"300 K": [8.5, 8.7, 12, null], "600 K": [15, 15, 17, null], "900 K": [20, 20, 22, null]}, "c": {"300 K": [11, 11, 15, null], "600 K": [18, 18, 20, null], "900 K": [24, 24, 26, null]}}, "undoped_seebeck_coefficient_microvolt_per_K": {"300 K": -25, "600 K": -21, "900 K": -19}, "undoped_seebeck_coefficient_with_scattering_by_density_of_states_microvolt_per_K": {"300 K": -166, "600 K": -97, "900 K": -66}, "undoped_seebeck_coefficient_by_axis_microvolt_per_K": {"a": {"300 K": -26, "600 K": -13, "900 K": -10}, "c": {"300 K": -22, "600 K": -33, "900 K": -35}}, "undoped_conductivity_over_relaxation_time_1e18_per_ohm_m_s": {"300 K": 9.4, "600 K": 16, "900 K": 21}, "undoped_conductivity_over_relaxation_time_by_axis_1e18_per_ohm_m_s": {"a": {"300 K": 8.5, "600 K": 15, "900 K": 20}, "c": {"300 K": 11, "600 K": 18, "900 K": 24}}, "undoped_carriers_of_each_sign_per_cm3": {"300 K": 5.8e+19, "600 K": 1.1e+20, "900 K": 1.7e+20}, "fermi_level_above_the_conduction_band_bottom_eV": {"300 K": [0.02, 0.02, 0.07, null], "600 K": [0.07, 0.08, 0.12, null], "900 K": [0.15, 0.15, 0.19, null]}, "conductivity_mass_in_electron_masses": {"300 K": [0.26, 0.26, 0.25, null], "600 K": [0.25, 0.25, 0.25, null], "900 K": [0.26, 0.26, 0.26, null]}, "seebeck_mass_in_electron_masses": {"300 K": [0.8, 0.79, 0.55, null], "600 K": [0.4, 0.4, 0.33, null], "900 K": [0.29, 0.29, 0.27, null]}, "highest_power_factor_over_relaxation_time_1e10_W_per_m_K2_s": {"300 K": 3.1, "600 K": 2.9, "900 K": 5.5}, "doping_at_that_power_factor_per_cm3": {"300 K": 9e+19, "600 K": 2e+20, "900 K": 4e+20}, "seebeck_coefficient_at_that_power_factor_microvolt_per_K": {"300 K": -50, "600 K": -36, "900 K": -39}, "overlap_of_these_bands_eV": 0.01}, "ground_state": {"method": "r²SCAN", "program": "dft", "energy_above_hull_meV_per_atom": 0, "magnetic_order": "none"}, "notes_on_the_results": {"notes": ["The undoped crystal's own electrons and holes change the coefficient by 10 μV/K or more up to 10²⁰ per cm³ at 300 K, up to 10²⁰ at 600 K and up to 10²⁰ at 900 K, and the second set's often at heavier doping and lower temperature too. Those values hang on the overlap, and on giving electrons and holes the same relaxation time. r²SCAN can close a real gap.", "The bands have an overlap of 0.01 eV, against a gap or overlap of under 0.05 eV without spin–orbit coupling. A narrow gap or an overlap can change much with the method, and these results with it.", "Within 0.3 eV of their bottom, the conduction bands have minima at a point near k = (0.07, 0.07, 0.03) (one valley). Here k is in the reciprocal axes of the conventional cell. Valleys with a barrier of under 15 meV between them count as one.", "If the real crystal has a gap, even HSE06 may leave it too narrow or closed, since the structure was relaxed without one, which can move the bonds that set it.", "The undoped values hang on the overlap, and the coefficient above all on the assumption that electrons and holes have the same relaxation time.", "A null Seebeck coefficient at one doping is where the Fermi level would lie over 0.5 eV beyond the overlap, which wasn't calculated.", "The highest power factor is sought among the dopings of 10¹⁷ to 10²¹ per cm³ that give the coefficient the carriers' own sign, and leave the Fermi level within 0.5 eV of the overlap. At 300, 600 and 900 K its coefficient is under 100 μV/K in size, so the carriers' own conduction of heat would leave a poor thermoelectric.", "The remaining notes are on the crystal's structure and ground state.", "The ground state's bands, in r²SCAN, touch or overlap only slightly, and that functional can close a real gap."]}, "run_times": {"this_property": ["r²SCAN+SOC single point with band energies, 4 runs (6 atoms, 588 k-points): from 12 s (bands at 58 k-points) to 22 s (bands at 119 k-points) on 16 vCPUs (AMD EPYC), summing to 67 s.", "BoltzTraP2, band interpolation and Boltzmann transport (6 atoms, 7 bands, 411 irreducible k-points): 24 s on 4 vCPUs (Intel Xeon).", "BoltzTraP2, band interpolation and search for valleys (6 atoms, 7 bands, 411 irreducible k-points): 18 s on 4 vCPUs (Intel Xeon).", "Together these used 21 vCPU-minutes."]}}